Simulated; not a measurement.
{"reaction": "CuCl(PF3) → CuCl + PF3", "what": "Loss of PF3 from chloro(trifluorophosphine)copper as a neutral molecule, in the gas", "ligands": {"PF3": "trifluorophosphine"}, "about": "Each species is calculated as one uncharged molecule in vacuum, in its lowest form found, whatever its form in a real solid, liquid or vapour. Molecules are chosen to fill series, and some have never been made.", "series": ["Loss of PF3 from MCl(PF3) as a neutral molecule, in the gas", "Loss of L from CuClL as a neutral molecule, in the gas", "Loss of PF3 from Cu(PF3)Z as a neutral molecule, in the gas"], "method": {"program": "The DFT code, in Gaussian basis sets, with all electrons and scalar relativity (X2C).", "structures": "Shapes, conformers and spins were searched with the learned potential OrbMol-v2. The lowest few of each spin were then relaxed in PBE0-D3(BJ), which also gave the harmonic vibrations. That used x2c-TZVPPall on C and H, and the energies' basis on other atoms.", "energies": "Single points on those structures, each with a search for lower electronic states, in x2c-TZVPPall (quadruple zeta from K on) with added diffuse functions, and with no counterpoise correction. Open shells are unrestricted, and so is a singlet where that lowers it. Each species has the spin that is lowest in ωB97M-V, which is the main method. ωB97M(2) is a double hybrid. Its second-order term can fail badly for a partly filled d shell, above all in the first row.", "CCSD(T)": "On restricted Hartree–Fock orbitals, in x2c-TZVPPall, plus MP2's change on going to x2c-QZVPPall with added diffuse functions. Hf to Hg instead have cc-pwCVTZ-PP and cc-pwCVQZ-PP, with core potentials. The valence is correlated, with any shells just under it, and the rest is frozen. It isn't extrapolated to a complete basis.", "thermal_terms": "An ideal gas at 1 bar, of rigid rotors with PBE0-D3(BJ)'s unscaled harmonic vibrations. The entropy of modes under about 100 cm⁻¹ is damped by Grimme's formula. Only one conformer counts, so entropies and free energies of floppy molecules are rough. All the methods share these terms, and the spin–orbit shift.", "charges_and_bond_orders": "Intrinsic charges and spin populations come from the DFT code's own form of intrinsic atomic orbitals, and bond orders are Wiberg–Mayer indices in similar orbitals.", "spin_orbit_coupling": "Only degenerate radicals' first-order lowering is counted, from their PBE0 orbitals, or for a free atom from the DFT code's built-in PBE atom."}, "check_against_measurements": "On 25 measured binding enthalpies of neutral ligands (mostly CO on transition metals, and amines and ethers on group 13), ωB97M-V is off by a mean of 13 kJ/mol (12%), and misses the marks that were set beforehand. Its changes between like molecules are 52% off, and 23 of the 27 clear ones have the right sign. The other methods' mean errors are PBE0-D3(BJ) 14% (a miss), r²SCAN-D4 17% (a miss), ωB97M(2) 27% (a miss), CCSD(T) 9.9% on 18. CCSD(T)'s leaves out 2 cases with a free Cu atom or opposed spins, withheld by a rule made after this check showed that such values can be far off.", "check_of_the_search": "Of 139 random reactions that were searched again, with 2.5 times the effort and other random starts, 0 of 263 species and 2 of 32 saddles came out over 4 kJ/mol lower. The largest fall in a barrier was 41 kJ/mol (13%). The reaction enthalpies moved by a mean of 0.1 kJ/mol (0.04%). That leaves out 1 whose repeat hadn't ended.", "doubts": ["Some of these results are doubtful; see the notes after them."], "products_less_reactants": {"enthalpy_at_298_K_kJ_per_mol": {"ωB97M-V": 139.5, "PBE0-D3(BJ)": 154.7, "r²SCAN-D4": 191.3, "ωB97M(2)": 175.5, "CCSD(T)": 165.0}, "agreement": "The 5 values agree on its sign. They span 52 kJ/mol, or 37% of ωB97M-V's.", "its_parts_kJ_per_mol": {"ωB97M-V electronic energy": 145.3, "spin–orbit shift": 0.0, "PBE0-D3(BJ) zero-point energy": -6.3, "heating to 298 K": 0.5}, "PBE0-D3(BJ)_entropy_at_298_K_J_per_mol_K": 151, "ωB97M-V_Gibbs_energy_at_1_bar_kJ_per_mol": {"298 K": 94, "500 K": 62, "700 K": 31}, "D3(BJ)_dispersion's_part_of_PBE0's_value_kJ_per_mol": 6.6}, "the_broken_bond_in_PBE0-D3(BJ)": {"ligand": "PF3", "distances_Å": {"Cu–P": 2.092}, "bond_order": 0.58, "relaxed_force_constant_N_per_m": 186, "ligand's_intrinsic_charge_e": 0.14, "ligand's_Bader_charge_e": 0.13, "electronic_energy_to_part_the_unrelaxed_fragments_kJ_per_mol": 165, "their_relaxation_afterwards_kJ_per_mol": {"the rest": 0, "the ligand": -5}}, "ceilings_on_the_rate": {"method": "A rough ceiling, as no path was searched: the equilibrium constant, times the rate at which the two products would rejoin if every collision of hard spheres 5 Å across did so, and at most kT/h. A barrier to rejoining, a change of spin or the need to line up makes the real rate lower, perhaps by powers of ten. It's the forward rate alone, in the high-pressure limit, so a small molecule at a reactor's pressure can be far slower, and a surface far faster. The rates aren't checked against measurements, and an error of 10 kJ/mol changes one 8-fold at 300 °C. The methods share their entropies, whose error can be tenfold too, and isn't in the spread.", "200 °C": {"log10_of_the_rate_per_s": {"ωB97M-V": 2.4, "PBE0-D3(BJ)": 0.7, "r²SCAN-D4": -3.3, "ωB97M(2)": -1.6, "CCSD(T)": -0.4}, "spread_across_methods_in_powers_of_ten": 5.7, "in_ωB97M-V": {"set_by": "the products' parting", "ΔH_kJ_per_mol": 138, "log10_of_the_prefactor_of_exp(−ΔH/RT)_per_s": 17.6}}, "300 °C": {"log10_of_the_rate_per_s": {"ωB97M-V": 5.1, "PBE0-D3(BJ)": 3.7, "r²SCAN-D4": 0.4, "ωB97M(2)": 1.8, "CCSD(T)": 2.8}, "spread_across_methods_in_powers_of_ten": 4.7, "in_ωB97M-V": {"set_by": "the products' parting", "ΔH_kJ_per_mol": 137, "log10_of_the_prefactor_of_exp(−ΔH/RT)_per_s": 17.6}}, "400 °C": {"log10_of_the_rate_per_s": {"ωB97M-V": 7.0, "PBE0-D3(BJ)": 5.8, "r²SCAN-D4": 2.9, "ωB97M(2)": 4.2, "CCSD(T)": 5.0}, "spread_across_methods_in_powers_of_ten": 4.0, "in_ωB97M-V": {"set_by": "the products' parting", "ΔH_kJ_per_mol": 136, "log10_of_the_prefactor_of_exp(−ΔH/RT)_per_s": 17.5}}}, "species": [{"species": "CuCl(PF3)", "name": "chloro(trifluorophosphine)copper", "formula": "ClCuF3P", "spin": "singlet", "starts_relaxed": {"by the learned potential": 40, "by DFT, until clearly higher": 3}, "in_PBE0-D3(BJ)": {"bonds_to_the_centre": [{"ligand": "Cl", "count": 1, "distances_Å": {"Cu–Cl": 2.06}, "bond_order": 0.5, "relaxed_force_constant_N_per_m": 241, "ligand's_intrinsic_charge_e": -0.67}, {"ligand": "PF3", "count": 1, "distances_Å": {"Cu–P": 2.092}, "bond_order": 0.58, "relaxed_force_constant_N_per_m": 186, "ligand's_intrinsic_charge_e": 0.14}], "angles_degrees": {"Cl–Cu–P": [180]}, "centre's_charge_e": {"intrinsic": 0.54, "Bader": 0.48}, "dipole_moment_D": 4.72, "highest_filled_level_eV": -7.9, "orbital_gap_eV": 5.97, "zero_point_energy_kJ_per_mol": 31.2, "entropy_at_298_K_J_per_mol_K": 359, "strongest_harmonic_infrared_bands_[cm⁻¹,km/mol]": [[234, 3], [364, 14], [436, 58], [525, 58], [929, 661]], "atoms_Å": "Cu 0.000 0.000 0.000; Cl -1.905 -0.101 0.777; F 3.073 -0.609 -0.018; P 1.935 0.102 -0.788; F 2.176 -0.477 -2.203; F 2.575 1.500 -0.966"}}, {"species": "CuCl", "name": "copper monochloride", "formula": "ClCu", "spin": "singlet", "spins_tried": ["singlet", "triplet"], "starts_relaxed": {"by the learned potential": 14, "by DFT, until clearly higher": 2}, "in_PBE0-D3(BJ)": {"bonds_to_the_centre": [{"ligand": "Cl", "count": 1, "distances_Å": {"Cu–Cl": 2.05}, "bond_order": 0.71, "relaxed_force_constant_N_per_m": 229, "ligand's_intrinsic_charge_e": -0.6}], "centre's_charge_e": {"intrinsic": 0.6, "Bader": 0.56}, "dipole_moment_D": 4.89, "highest_filled_level_eV": -7.52, "orbital_gap_eV": 4.52, "zero_point_energy_kJ_per_mol": 2.5, "entropy_at_298_K_J_per_mol_K": 237, "strongest_harmonic_infrared_bands_[cm⁻¹,km/mol]": [[414, 19]], "atoms_Å": "Cu 0.000 0.000 0.000; Cl -1.298 -1.571 -0.228"}}, {"species": "PF3", "name": "phosphorus trifluoride", "formula": "F3P", "smiles": "FP(F)F", "spin": "singlet"}], "notes_on_the_results": {"doubts": ["ωB97M-V's reaction energy is 26 kJ/mol below CCSD(T)'s 171 (both electronic), so the main value is unsure."]}, "run_times": ["search over shapes, conformers and spins, with the learned potential OrbMol-v2, 3 runs (2 to 6 atoms): 13 to 23 s each on 4 vCPUs (AMD EPYC).", "PBE0-D3(BJ) relaxations and vibrations, in the DFT code, 3 runs (2 to 6 atoms): 23 to 243 s each on 4 vCPUs (AMD EPYC).", "single points in four functionals, with PBE0's charges and bond orders, in the DFT code, 3 runs (2 to 6 atoms): 13 to 79 s each on 4 vCPUs (AMD EPYC).", "CCSD(T) in a triple-zeta basis, and MP2 in a quadruple-zeta one, in the DFT code (6 atoms): 78 s on 8 vCPUs (AMD EPYC).", "CCSD(T) in a triple-zeta basis, and MP2 in a quadruple-zeta one, in the DFT code, 2 runs (2 to 4 atoms): 8 s each on 4 vCPUs (AMD EPYC).", "PBE0-D3(BJ) single points of the two unrelaxed fragments, in the DFT code (2 atoms): 12 s on 4 vCPUs (AMD EPYC)."]}